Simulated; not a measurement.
{"formula": "NiTi3S6", "space_group": "P-31c", "property": "Raman spectrum", "method": {"name": "harmonic modes at Γ, from force constants by displacements in r²SCAN", "program": "The DFT code, with our own scripts for the modes and their symmetries", "known_error": "In our tests on 8 metals, half of 23 measured Raman lines were met within 2.1%, but three were 13 to 15% off."}, "notes": ["Only a few kinds of bond are examined in naming a mode's motion, so it may also stretch others.", "The lines' areas aren't calculated.", "Scattering by magnons is left out.", "The k-points can move a metal's low modes far: in our tests a denser mesh raised one by half in one metal, and made a large imaginary one real in another.", "The remaining notes are on the crystal's structure and ground state.", "Without a U, r²SCAN can turn an insulating sulfide or selenide with moments into a metal, as r²SCAN did GaV₄S₈ in our tests, though most such metals had no gap in HSE06 either.", "r²SCAN can give a metal moments that are too large, or that the real one lacks, and can choose the wrong order."], "caution": "Some of these results are doubtful; see the notes after them.", "structure": {"cell": {"a": 5.899, "c": 11.382}, "sites": [["Ni", "2c", "1/3", "2/3", 0.25], ["Ti", "2b", 0, 0, 0], ["Ti", "4f", "1/3", "2/3", 0.5069], ["S", "12i", 0.0063, 0.337, 0.1262]], "relaxed_in": "r²SCAN", "starting_structure": "a calculated one from the Materials Project"}, "values": {"lines_allowed_by_symmetry": 13, "strongest_line_cm-1": null, "strongest_line_percent_of_area": null, "strongest_line_efficiency_1e-9_per_cm_per_sr": null, "total_efficiency_1e-9_per_cm_per_sr": null, "lines": [{"frequency_cm-1": 114, "symmetry": "Eg", "kinetic_energy_and_motion": "Ni 89%"}, {"frequency_cm-1": 156, "symmetry": "A1g", "kinetic_energy_and_motion": "Ti 82%, S 18%"}, {"frequency_cm-1": 185, "symmetry": "Eg", "kinetic_energy_and_motion": "Ti 68%, S 30%"}, {"frequency_cm-1": 190, "symmetry": "Eg", "kinetic_energy_and_motion": "Ti 67%, S 30%"}, {"frequency_cm-1": 248, "symmetry": "Eg", "kinetic_energy_and_motion": "S 97%"}, {"frequency_cm-1": 248, "symmetry": "Eg", "kinetic_energy_and_motion": "S 92%"}, {"frequency_cm-1": 271, "symmetry": "Eg", "kinetic_energy_and_motion": "S 97%"}, {"frequency_cm-1": 285, "symmetry": "A1g", "kinetic_energy_and_motion": "S 84%, Ti 16%; stretches Ti–S"}, {"frequency_cm-1": 292, "symmetry": "Eg", "kinetic_energy_and_motion": "S 94%"}, {"frequency_cm-1": 317, "symmetry": "Eg", "kinetic_energy_and_motion": "S 74%, Ti 26%; stretches Ti–S"}, {"frequency_cm-1": 318, "symmetry": "A1g", "kinetic_energy_and_motion": "S 100%"}, {"frequency_cm-1": 334, "symmetry": "Eg", "kinetic_energy_and_motion": "S 81%, Ti 19%; stretches Ti–S"}, {"frequency_cm-1": 364, "symmetry": "A1g", "kinetic_energy_and_motion": "S 99%"}], "optical_modes_by_where_symmetry_allows_them": {"Raman": "4A1g + 9Eg", "infrared": "5A2u + 10Eu", "neither Raman nor infrared": "5A1u + 5A2g"}}, "ground_state": {"method": "r²SCAN", "program": "dft", "energy_above_hull_meV_per_atom": 0, "magnetic_order": "ferrimagnetic"}, "notes_on_the_results": {"notes": ["In r²SCAN the crystal has no gap, so any laser would be in resonance.", "A separate calculation of its harmonic spectrum, by frozen waves, found no imaginary mode at its own wavevectors."]}, "run_times": {"this_property": ["r²SCAN finite-difference Γ-point phonons with their ground state (20 atoms, 324 k-points, spin-polarised): 15 min on 16 vCPUs (AMD EPYC)."]}}